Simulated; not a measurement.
{"formula": "Ba5Se4S", "space_group": "Immm", "property": "point defect", "of": {"defect": "La on Ba's site", "site": ["Ba", "4i", 0, 0, 0.4036]}, "method": {"name": "HSE06 supercell at one k-point, with the atoms held where r²SCAN+rVV10 left them after a search in PBEsol, and corrected for its size", "program": "VASP 6.6.1, with our DFT code for the band gap and the permittivities, and pydefect 0.10.1 for the correction"}, "notes": ["Only the nearest neighbours are listed, so longer bonds may be left out.", "The remaining notes are on the crystal's structure and ground state.", "The gap in r²SCAN+rVV10 is typically 20 to 30% too narrow, by our tests."], "caution": "Some of these results are doubtful; see the notes after them.", "values": {"host_band_gap_eV": 2.84, "stable_charges": [1, 0], "transition_levels": [{"charges": "+1/0", "above_valence_band_eV": 2.8, "below_conduction_band_eV": 0.04, "kind": "shallow donor"}]}, "structure": {"cell": {"a": 4.64, "b": 6.57, "c": 23.216}, "sites": [["Ba", "2a", 0, 0, 0], ["Ba", "4i", 0, 0, 0.2007], ["Ba", "4i", 0, 0, 0.4036], ["Se", "4j", 0.5, 0, 0.0996], ["Se", "4j", 0.5, 0, 0.3016], ["S", "2d", 0.5, 0, 0.5]], "relaxed_in": "r²SCAN+rVV10", "starting_structure": "a calculated one from the Alexandria database"}, "ground_state": {"method": "r²SCAN+rVV10", "program": "our DFT code", "energy_above_hull_meV_per_atom": 4, "magnetic_order": "none"}, "notes_on_the_results": {"notes": ["Charges from +1 to −1 were calculated, in a supercell of 50 atoms whose images lie 11.4 Å apart. There, at one mean-value k-point, away from Γ, VASP relaxed twelve defect structures with PBEsol, and then, with r²SCAN+rVV10, the best at each charge that the defect held. A relaxation stops, often at its first step in the second functional, once it is predicted to gain under 4 meV more in the first or 8 meV in the second, and that gain is counted. One that runs out of steps may have up to 50 meV left. The size correction (after Kumagai and Oba) uses a static permittivity of 12.1 to 12.5 by axis. Of three sites it is on the one that is lowest at a charge of +1, by 0.00 and 0.01 eV in PBEsol. Its other charges were started only there, and on another site its levels may differ.", "VASP then ran HSE06 on two of the defect's structures and on the perfect cell, with the atoms held. Those are the states that were stable in r²SCAN or might become so, with any other spin that lay lowest in PBEsol but that neither of the two could hold, and the hybrid hasn't tested any other charge. The valence-band top is the perfect cell's highest level, moved by r²SCAN's step from its k-point to the true top, and the gap of 2.8 eV is HSE06's by our DFT code.", "As the Fermi level rises through the gap, the defect's charge goes from +1 to 0. (+1/0) is shallow: no deeper state of its electron was found, and a hydrogen-like model with a calculated band mass of 0.4 free-electron masses binds it by roughly 0.036 eV. No negative state was found to be stable in the gap.", "Counting from the valence-band top, the study from r²SCAN+rVV10's energies, in the same gap, has (+1/0) shallow, about 0.036 eV from the conduction-band bottom by a hydrogen-like model.", "At a charge of +1, it has 2 S at 2.96 Å and 4 Se at 3.08 to 3.12 Å, where Ba had 2 S at 3.22 Å and 4 Se at 3.29 to 3.31 Å.", "In HSE06 some of the charge is in a band at a charge of 0, so that state is left out.", "Where La has a partly filled d or f shell, its levels are less sure, since its structures and spins come from semilocal functionals, and a hybrid too can misplace such a shell. At a charge of −1 the extra electrons spread widely from each of the search's usual starting structures that settled in PBEsol, whose conduction band lies too low. So four distorted starting structures were relaxed again at a k-point where that band lies 0.53 eV higher. None gave a settled structure with those electrons localised in the gap. A DX centre isn't ruled out.", "These further numbers aren't settled. A state at a charge of 0 isn't counted, since some of the charge is in a band. If it is counted, then by HSE06's own states, at +1 and 0, (+1/0) lies 0.02 eV inside the conduction band. The energy of so spread an electron depends on the cell. At its one k-point, the perfect crystal's lowest empty level lies 0.24 eV above the conduction-band bottom, and the electron gains up to 0.07 eV by exchange with itself.", "A shallow level's depth isn't the hybrid's own, since the model takes its mass and permittivity from the study in r²SCAN. HSE06 often makes so wide a gap too narrow, by a few tenths of an eV or, in the widest, by over 2 eV, so levels may lie further from one edge or both than is given, and one just inside the true gap may be missed."], "on_the_method": {"known_error": "Twenty donors' levels were 0.13 eV from measured ones on average, but the eight deeper than 0.1 eV were 0.3 off and the worst 1.2."}}, "run_times": {"this_property": ["Our DFT code, r²SCAN single point, 2 runs (10 atoms): 9 s (25 k-points) and 16 s (120 k-points) on 4 vCPUs (AMD EPYC).", "Our DFT code, r²SCAN single point with band energies, 2 runs (10 atoms, 25 k-points): 10 s (bands at 13 k-points) and 20 s (bands at 59 k-points) on 4 vCPUs (AMD EPYC).", "Our DFT code, HSE06 single point with band energies (10 atoms, 25 k-points, bands at 4 k-points): 1.9 min on 16 vCPUs (Intel Xeon).", "Our DFT code, r²SCAN single point with band energies (10 atoms, 64 k-points, bands at 4 k-points): 31 s on 4 vCPUs (Intel Xeon).", "Our DFT code, r²SCAN DFPT Γ-point phonons, permittivity and Born charges with their ground state (10 atoms, 40 k-points, further k-points of its own for the field's response): 61 s on 16 vCPUs (Intel Xeon).", "pydefect, finite-size charge corrections, 12 runs: 1 to 3 s each on 4 vCPUs, summing to 31 s.", "Its runs, timed or not, include those on the perfect crystal, and the semilocal search for the defect's structures."]}}